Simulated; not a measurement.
{"formula": "Fe2Cu2Al3", "space_group": "Cmmm", "property": "relaxed structure and formation energy", "method": {"name": "r²SCAN", "program": "dft", "known_error": "On magnetic metals in our tests, it missed measured formation enthalpies by 0.08 eV per atom and volumes by 2% on average. Its competing phases and elements may have used any of our builds. Put on one zero, their energies agreed within 0.13 meV per atom in nine of ten, but about one magnetic run in fifty ended in another state."}, "notes": ["A learned potential took the relaxation's first steps, and DFT finished it. No distortion of lower symmetry was looked for, except any that an order of spins or orbitals brings, so the crystal may be unstable against one.", "The hull is built from a list of measured and predicted phases of these elements, in the same method. Most of those were relaxed by a learned potential and then loosely by DFT, which in a few left the potential's cell as it was.", "In our tests the cohesive energies of 22 transition metals missed by 0.4 eV per atom on average, and a compound carries its elements' errors in proportion.", "The states at the Fermi level are averaged over about 0.1 eV.", "A label such as Al1 counts that element's sites, in the structure's order.", "The formation energy is relative to ferromagnetic bcc Fe, fcc Cu and fcc Al.", "Our list of phases has no other structure of this formula, so none was compared.", "r²SCAN puts the magnetic metals Cr, Fe and Co too low in energy beside many of their compounds, so one that has been made can seem unstable, most of all where that element is among its competing phases. In our tests, the formation energies of CoSb, Co₂P, Zr₂Co, HfCo₂, FeGe, FeSi and Cr₃Si lay about 0.1 to 0.2 eV per atom above measured ones, but those of Pt's alloys with Cr or Fe (CrPt₃, FePt, FePt₃ and Fe₃Pt) lay about as far below.", "r²SCAN can give a metal moments that are too large, or that the real one lacks, and can choose the wrong order."], "caution": "Some of these results are doubtful; see the notes after them.", "values": {"formation_energy_eV_per_atom": -0.198, "energy_above_hull_meV_per_atom": 46, "cohesive_energy_eV_per_atom": 4.18, "band_gap_eV": 0.0, "states_at_fermi_level_per_eV_per_atom": 0.27, "unenhanced_sommerfeld_coefficient_mJ_per_K2_per_mol_of_atoms": 0.63, "density_g_per_cm3": 5.92, "volume_Å3_per_atom": 12.8, "magnetic_order": "antiferromagnetic", "kind_of_order_is_decided_in_this_method": true, "net_moment_μB_per_formula_unit": 0.0, "dimensions_of_bonding": 3, "is_polar": false, "nearest_neighbours_Å": {"Cu–Cu": 2.41, "Fe–Fe": 2.44, "Cu–Al": 2.55, "Al–Al": 2.61}, "neighbours": {"Fe": "3 Fe (1 at 2.44 and 2 at 2.61 Å), 1 Cu at 2.50 Å and 8 Al (4 at 2.64 and 4 at 2.77 Å) [cuboctahedron]", "Cu": "4 Cu (2 at 2.41 and 2 at 2.61 Å), 1 Fe at 2.50 Å and 6 Al (4 at 2.55 and 2 at 2.76 Å)", "Al1": "4 Al (2 at 2.61 and 2 at 2.70 Å) and 8 Fe at 2.64 Å [cuboctahedron]", "Al2": "6 Cu (4 at 2.55 and 2 at 2.76 Å), 3 Al (2 at 2.61 and 1 at 2.70 Å) and 4 Fe at 2.77 Å"}, "lowest_mixture_of_other_formulas": [{"formula": "FeCuAl2", "space_group": "P4/mmm", "share_of_atoms": 0.602, "formation_energy_eV_per_atom": -0.254, "structure_is_from": "Alexandria"}, {"formula": "Fe2Al", "space_group": "P-3m1", "share_of_atoms": 0.203, "formation_energy_eV_per_atom": -0.227, "structure_is_from": "Alexandria"}, {"formula": "Cu9Al4", "space_group": "P-43m", "share_of_atoms": 0.196, "formation_energy_eV_per_atom": -0.23, "structure_is_from": "the Materials Project"}], "energy_above_that_mixture_meV_per_atom": 46}, "structure": {"cell": {"a": 3.882, "b": 17.705, "c": 2.608}, "sites": [["Fe", "4i", 0, 0.0689, 0], ["Cu", "4i", 0, 0.2098, 0], ["Al", "2c", 0.5, 0, 0.5], ["Al", "4j", 0, 0.3474, 0.5]], "relaxed_in": "r²SCAN", "before_relaxation": {"source": "a calculated one from the Alexandria database", "space_group": "Cmmm", "cell": {"a": 2.956, "b": 21.006, "c": 2.844}, "sites": [["Fe", "4i", 0, 0.0684, 0], ["Cu", "4i", 0, 0.2034, 0], ["Al", "2c", 0.5, 0, 0.5], ["Al", "4j", 0, 0.3689, 0.5]]}}, "notes_on_the_results": {"notes": ["The crystal's relaxation moved far from the starting structure.", "Its electrons could fill whole bands, but these overlap the next by at least 1.20 eV."]}, "run_times": {"relaxation_and_ground_state": ["The learned potential PET-OMat, first guess at the structure, which DFT may not use (7 atoms): 10 s on 4 vCPUs (Intel Xeon).", "r²SCAN single point, 22 runs: from 8 s (7 atoms, 384 k-points, light settings) to 84 s (14 atoms, 192 k-points, spin-polarised, light settings) on 4 vCPUs, summing to 8.8 min.", "r²SCAN single point, 21 runs (spin-polarised): from 9 s (14 atoms, 196 k-points, light settings) to 56 s (14 atoms, 588 k-points) on 16 vCPUs, summing to 6.2 min.", "r²SCAN relaxation, 11 runs (spin-polarised): from 13 s (14 atoms, 210 k-points, 4 steps) to 93 s (28 atoms, 120 k-points, 12 steps) on 16 vCPUs, summing to 5.6 min.", "r²SCAN single point, 2 runs (14 atoms, spin-polarised, light settings): 31 s (288 k-points) and 2.9 min (240 k-points) on 16 vCPUs.", "r²SCAN single point with band energies (14 atoms, 504 k-points, bands at 337 k-points, spin-polarised): 27 s on 16 vCPUs (AMD EPYC).", "Together these used 4.8 vCPU-hours."]}}